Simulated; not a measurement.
{"formula": "Rb3Nd(BO3)2", "space_group": "P-3m1", "property": "band gap", "method": {"name": "HSE06, without phonons or spin–orbit coupling", "program": "our DFT code", "known_error": "In our tests on crystals other than halides to which it gave 4 to 6 eV, HSE06 missed 14 measured band gaps by 0.4 eV on average, nearly always too narrow, and 28 edges of absorption by as much, either way."}, "notes": ["Real 4f levels can lie within the gap, and absorb light below it.", "The remaining notes are on the crystal's structure and ground state.", "Nd is calculated as trivalent, with its 4f electrons held in the core, so their moment and levels are left out. Its PAW file is pslibrary's, regenerated with an added f projector that was set by agreement with VASP."], "values": {"band_gap_eV": 4.38, "gap_type": "direct", "valence_top_at": "Γ", "conduction_bottom_at": "Γ", "least_direct_gap_eV": 4.38}, "structure": {"cell": {"a": 5.719, "c": 7.144}, "sites": [["Rb", "1a", 0, 0, 0], ["Rb", "2d", "1/3", "2/3", 0.2462], ["Nd", "1b", 0, 0, 0.5], ["B", "2d", "1/3", "2/3", 0.6987], ["O", "6i", 0.1933, 0.8067, 0.6984]], "relaxed_in": "r²SCAN", "starting_structure": "a calculated one from the Alexandria database"}, "ground_state": {"method": "r²SCAN", "program": "our DFT code", "energy_above_hull_meV_per_atom": 0, "band_gap_eV": 3.33, "magnetic_order_without_4f_moments": "none"}, "run_times": {"this_property": ["Our DFT code, HSE06 single point with band energies (12 atoms, 36 k-points, bands at 2 k-points): 29 s on 16 vCPUs (Intel Xeon)."]}}